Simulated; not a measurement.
{"formula": "C14H11BrN2O4", "space_group": "P-1", "property": "relaxed structure and formation energy", "method": {"name": "r²SCAN+rVV10", "program": "dft", "known_error": "On molecular and organic crystals with hydrogen in our tests, none with a Hubbard U, it put 14 formation energies 0.1 eV per atom below their measured enthalpies, and made volumes 5% too small, on average. Its competing phases and elements may have used any of our builds. Put on one zero, their energies agreed within 0.13 meV per atom in nine of ten, but about one magnetic run in fifty ended in another state."}, "notes": ["The hull is built from a list of measured and predicted phases of these elements, in the same method. Most of those were relaxed by a learned potential and then loosely by DFT, which in a few left the potential's cell as it was.", "The formation energy leaves out zero-point energy, which matters with so much hydrogen, and in our tests those of compounds rich in N–H bonds lay 0.06 to 0.19 eV per atom below their measured enthalpies.", "The cohesive energy is relative to free atoms, and not to free molecules.", "An organic compound can lie far above the hull and still keep, since its bonds change only over high barriers.", "The groups are judged by their atoms' distances, and leave out bonds to metals.", "A label such as C1 counts that element's sites, in the structure's order.", "The formation energy is relative to graphite, H₂ molecules, O₂ molecules, N₂ molecules and solid Br₂.", "Our list of phases has no other structure of this formula, so none was compared."], "caution": "Some of these results are doubtful; see the notes after them.", "values": {"formation_energy_eV_per_atom": -0.145, "energy_above_hull_meV_per_atom": 369, "cohesive_energy_eV_per_atom": 5.02, "band_gap_eV": 1.8, "gap_is_direct": false, "least_direct_gap_eV": 1.82, "density_g_per_cm3": 1.85, "volume_Å3_per_atom": 9.82, "magnetic_order": "none", "covalent_groups_of_non_metals_per_formula_unit": {"C14H11BrN2O4": 1}, "dimensions_of_bonding": 0, "is_polar": false, "nearest_neighbours_Å": {"H–N": 1.01, "C–H": 1.08, "O–N": 1.22, "C–O": 1.23, "C–C": 1.39, "C–Br": 1.89}, "neighbours": {"C1, C3, C4, C7, C8, C11 and C14": "1 H at 1.08 Å and 2 C at 1.39 to 1.40 Å (C–C–C 119 to 122°)", "C2": "1 O at 1.35 Å and 2 C at 1.39 and 1.40 Å", "C5": "3 C (2 at 1.40 and 1 at 1.49 Å)", "C6 and C13": "2 C at 1.39 to 1.42 Å and 1 N at 1.39 to 1.45 Å", "C9": "2 C at 1.39 Å (122° apart) and 1 Br at 1.89 Å", "C10": "3 H at 1.09 Å and 1 O at 1.43 Å", "C12": "1 O at 1.23 Å, 1 N at 1.37 Å and 1 C at 1.49 Å", "H1, H2, H3, H4, H5, H6, H7, H8, H9 and H11": "1 C at 1.08 to 1.09 Å", "H10": "1 N at 1.01 Å, facing 1 O at 1.81 Å (N–H···O 134°)", "O1 and O4": "1 N at 1.22 to 1.24 Å", "O2": "2 C at 1.35 and 1.43 Å (117° apart)", "O3": "1 C at 1.23 Å", "N1": "2 O at 1.22 and 1.24 Å (122° apart) and 1 C at 1.45 Å", "N2": "1 H at 1.01 Å and 2 C at 1.37 and 1.39 Å (C–N–C 128°)", "Br": "1 C at 1.89 Å"}, "lowest_mixture_of_other_formulas": [{"formula": "C", "share_of_atoms": 0.406}, {"formula": "NH4HCO3", "space_group": "Pccn", "share_of_atoms": 0.312, "formation_energy_eV_per_atom": -0.965, "structure_is_from": "the Materials Project"}, {"formula": "NH4Br", "space_group": "P-43m", "share_of_atoms": 0.188, "formation_energy_eV_per_atom": -0.6, "structure_is_from": "the Materials Project"}, {"formula": "H2O", "space_group": "R-3", "share_of_atoms": 0.094, "formation_energy_eV_per_atom": -1.067, "structure_is_from": "the Materials Project"}], "energy_above_that_mixture_meV_per_atom": 369}, "structure": {"cell": {"a": 5.999, "b": 7.595, "c": 14.105, "alpha": 91.1, "beta": 85.85, "gamma": 78.97}, "sites": [["C", "2i", 0.0167, 0.0899, 0.1087], ["C", "2i", 0.0409, 0.3569, 0.3444], ["C", "2i", 0.0535, 0.4318, 0.2559], ["C", "2i", 0.1097, 0.0399, 0.7162], ["C", "2i", 0.1148, 0.9093, 0.2446], ["C", "2i", 0.1366, 0.4593, 0.7767], ["C", "2i", 0.1676, 0.6135, 0.601], ["C", "2i", 0.1765, 0.9772, 0.1573], ["C", "2i", 0.2073, 0.869, 0.8525], ["C", "2i", 0.2327, 0.1833, 0.4628], ["C", "2i", 0.2727, 0.9304, 0.7646], ["C", "2i", 0.276, 0.7851, 0.2997], ["C", "2i", 0.3477, 0.42, 0.721], ["C", "2i", 0.3566, 0.5036, 0.6337], ["H", "2i", 0.0663, 0.1457, 0.042], ["H", "2i", 0.1418, 0.0715, 0.4638], ["H", "2i", 0.1554, 0.0906, 0.6477], ["H", "2i", 0.1543, 0.285, 0.5172], ["H", "2i", 0.1851, 0.6752, 0.5329], ["H", "2i", 0.2117, 0.4058, 0.2115], ["H", "2i", 0.3505, 0.9469, 0.1258], ["H", "2i", 0.4105, 0.1355, 0.476], ["H", "2i", 0.447, 0.892, 0.7343], ["H", "2i", 0.4878, 0.7236, 0.1777], ["H", "2i", 0.5169, 0.481, 0.5912], ["O", "2i", 0.0872, 0.5745, 0.0877], ["O", "2i", 0.2373, 0.258, 0.3709], ["O", "2i", 0.2371, 0.7664, 0.3853], ["O", "2i", 0.2649, 0.292, 0.9055], ["N", "2i", 0.1023, 0.3883, 0.8705], ["N", "2i", 0.4656, 0.6944, 0.2472], ["Br", "2i", 0.4306, 0.7264, 0.9214]], "relaxed_in": "r²SCAN+rVV10", "before_relaxation": {"source": "a measured one from the Crystallography Open Database", "space_group": "P-1", "cell": {"a": 6.122, "b": 7.652, "c": 14.35, "alpha": 89.2, "beta": 84.8, "gamma": 77.98}, "sites": [["C", "2i", 0.0114, 0.0909, 0.1092], ["C", "2i", 0.0359, 0.3573, 0.343], ["C", "2i", 0.0464, 0.4333, 0.2546], ["C", "2i", 0.1093, 0.0426, 0.7161], ["C", "2i", 0.1126, 0.9086, 0.2444], ["C", "2i", 0.1433, 0.4586, 0.777], ["C", "2i", 0.1686, 0.6133, 0.6019], ["C", "2i", 0.1719, 0.9777, 0.1572], ["C", "2i", 0.2085, 0.8686, 0.8511], ["C", "2i", 0.2322, 0.1852, 0.4601], ["C", "2i", 0.272, 0.9319, 0.7637], ["C", "2i", 0.2764, 0.7849, 0.2993], ["C", "2i", 0.3507, 0.4215, 0.722], ["C", "2i", 0.3573, 0.5049, 0.6344], ["H", "2i", 0.0518, 0.1394, 0.0504], ["H", "2i", 0.1412, 0.0937, 0.465], ["H", "2i", 0.1492, 0.0858, 0.6559], ["H", "2i", 0.1689, 0.2807, 0.5057], ["H", "2i", 0.1785, 0.6674, 0.5421], ["H", "2i", 0.1836, 0.4113, 0.2159], ["H", "2i", 0.3227, 0.9473, 0.1305], ["H", "2i", 0.3862, 0.1315, 0.4731], ["H", "2i", 0.4229, 0.9003, 0.7371], ["H", "2i", 0.467, 0.71, 0.1886], ["H", "2i", 0.4952, 0.4868, 0.5962], ["O", "2i", 0.0773, 0.5836, 0.0886], ["O", "2i", 0.2328, 0.2576, 0.368], ["O", "2i", 0.243, 0.7701, 0.3841], ["O", "2i", 0.2743, 0.2937, 0.9068], ["N", "2i", 0.1114, 0.385, 0.8712], ["N", "2i", 0.4593, 0.6915, 0.2464], ["Br", "2i", 0.4308, 0.7241, 0.9188]]}}, "measured": ["Measured at 100 K: a = 6.122 Å, b = 7.652 Å, c = 14.350 Å, α = 89.20°, β = 84.80° and γ = 77.98° (Sripet et al., Acta Crystallographica E, 2012; COD 2234211). The relaxed volume is 4.0% smaller. In the measured cell, the relaxed fractional coordinates put every atom but H within 0.09 Å of its measured place, and every H within 0.23 Å. A measured place of H is often rough, above all where it was found with X-rays, which hardly see H and put it too near the atom that it is bonded to."], "notes_on_the_results": {"notes": ["DFT reaches this structure both by itself and after a learned potential has taken the relaxation's first steps. No distortion of lower symmetry was looked for, except any that an order of spins or orbitals brings, so the crystal may be unstable against one.", "The strongest bonds, judged by their lengths, form separate C₁₄H₁₁O₄N₂Br groups, and the shortest contact between those is H–O at 2.23 Å. Between atoms other than H it is O–O at 3.03 Å.", "No moments survive from a start with parallel spins.", "The band gap is indirect, from Γ to the zone-boundary point k = (0, 0.5, 0). The least direct gap lies at a point near k = (0.01, 0.31, 0.01). Here k is in the reciprocal axes of the conventional cell.", "In our tests on crystals of molecules, so narrow a gap in r²SCAN+rVV10 was typically 25 to 40% narrower than HSE06's, which may itself be too narrow."]}, "run_times": {"relaxation_and_ground_state": ["The learned potential PET-MAD, first guess at the structure, which DFT may not use (64 atoms): 51 s on 4 vCPUs (Intel Xeon).", "r²SCAN+rVV10 single point, 2 runs (64 atoms, 18 k-points, spin-polarised): 18 to 22 s each on 16 vCPUs (Intel Xeon).", "r²SCAN+rVV10 relaxation, 5 runs (64 atoms): from 13 s (18 k-points, 2 steps) to 36 s (12 k-points, 11 steps) on 16 vCPUs, summing to 2.2 min.", "r²SCAN+rVV10 single point with band energies, 2 runs (64 atoms, 18 k-points): 12 s (bands at 30 k-points) and 15 s (bands at 53 k-points) on 16 vCPUs.", "Together these used 56 vCPU-minutes."]}}